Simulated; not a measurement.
{"formula": "K3Sr2PuO6", "space_group": "C2/m", "property": "refractive index and optical absorption", "method": {"name": "r²SCAN by independent particles, moved to HSE06's gap, without excitons, local fields, phonons or spin–orbit coupling", "program": "dft", "known_error": "We have no test on magnets, and in our tests on 54 other crystals with direct gaps over 1.2 eV, it missed the refractive index measured below the gap by 3% on average."}, "notes": ["Spin–orbit coupling, which is left out, splits a partly filled f shell, and may change the gap and this spectrum markedly.", "The onsets share the error of HSE06's gap. We have no test on such magnets, and in our tests on four magnetic dioxides of actinides HSE06 missed the measured gap by 0.3 eV on average.", "The remaining notes are on the crystal's structure and ground state.", "A partly filled 5f shell has several states in r²SCAN, and a calculation can end in one that is up to 0.1 eV per atom above the lowest, with another gap and another ranking of the magnetic orders.", "r²SCAN puts the filled 5f levels of plutonium too high and the empty ones too low, so the real gap may be much wider than r²SCAN's, as it was by 1.5 to 2 eV in our tests of three dioxides.", "r²SCAN can choose the wrong magnetic order, or give one to a crystal that really has none."], "caution": "Some of these results are doubtful; see the notes after them.", "values": {"refractive_index_at_long_wavelengths": 1.79, "electronic_permittivity": 3.22, "refractive_index_at_589_nm": 1.83, "refractive_index_at_589_nm_by_polarisation": {"perpendicular to the ab plane": 1.79, "at 18° from b": 1.84, "at 18° from a": 1.84}, "birefringence_at_long_wavelengths": 0.05, "birefringence_at_589_nm": 0.054, "abbe_number": 35, "onset_of_direct_absorption_at_1_per_μm_eV": 3.9, "onset_above_band_gap_eV": 0.74, "onset_of_direct_absorption_at_10_per_μm_eV": 5.2, "direct_absorption_at_589_nm_per_μm": 0, "efficiency_of_an_ideal_solar_cell_0.5_μm_thick_by_direct_absorption_percent": 0.4}, "structure": {"cell": {"a": 6.26, "b": 10.839, "c": 6.522, "beta": 108.83}, "sites": [["K", "2a", 0, 0, 0], ["K", "4g", 0, 0.3337, 0], ["Sr", "4h", 0, 0.1668, 0.5], ["Pu", "2d", 0, 0.5, 0.5], ["O", "4i", 0.2745, 0, 0.6916], ["O", "8j", 0.2102, 0.3546, 0.6938]], "relaxed_in": "r²SCAN", "starting_structure": "a calculated one from the Alexandria database"}, "ground_state": {"method": "r²SCAN", "program": "dft", "energy_above_hull_meV_per_atom": 0, "magnetic_order": "antiferromagnetic"}, "notes_on_the_results": {"notes": ["Every transition is moved up by 1.79 eV, which makes the least direct gap 3.18 eV, as in HSE06. That is also its band gap, to within 0.02 eV.", "The transition across r²SCAN's least direct gap is forbidden or nearly so: its Kane energy 2|p|²/m is under 0.01 eV. No transition at that point up to 3.0 eV higher has a mean Kane energy of 1 eV.", "Direct absorption that is under 1 per μm, but can still matter in a thick piece, begins at the least direct gap of 3.18 eV.", "Some polarisation reaches 1 per μm at 3.88 eV, and each has done so by 4.36 eV. But they don't all reach it at once until 4.63 eV.", "Up to 10 eV, the mean ε₂, smoothed by 0.1 eV, has peaks of 0.87 at 5.3 eV, 4.8 at 6.8 eV and 3.4 at 7.9 eV.", "Sunlight (AM1.5G) offers 1.2 mA/cm² above the band gap of 3.16 eV, of which a film 500 nm thick on a mirror, with no reflection at its front, absorbs 0.1. With only the radiative loss of a perfect absorber with that gap, a film's efficiency would be 0.4%. That is as uncertain as the absorption near the edge.", "The shift exceeds the gap that it corrects, so the strength of the absorption near the edge is uncertain. Where that absorption is strong, the index is uncertain too, even at long wavelengths. In a magnet one shift for all transitions is crude, and those within an ion's own shell, which colour many such crystals, are missing. With Pu, spin–orbit coupling could lower the edge by anything from almost nothing to about 1.2 eV, and no value from this spectrum is corrected for that. If p, d or f levels of Pu form a band edge, spin–orbit coupling mixes them, which can brighten a weak or forbidden transition, though not one that parity forbids, and can shrink the spread between polarisations. r²SCAN misplaces the f levels of Pu, so the transitions from or to them are unreliable.", "The remaining notes are on the crystal's structure and ground state.", "The ground state's moments on plutonium are the spins alone, without the orbital moments that spin–orbit coupling brings. The real moments on plutonium, and their order, may be quite different, or they may vanish."]}, "run_times": {"this_property": ["HSE06 single point with band energies, 2 runs (24 atoms, 24 k-points, bands at 4 k-points, spin-polarised): 55 to 66 min each on 16 vCPUs (Intel Xeon).", "PBEsol+U single point, 2 runs (24 atoms, 8 k-points, spin-polarised): 22 s to 3.6 min each on 4 vCPUs (Intel Xeon).", "PBEsol+U search for the lowest filling of the orbitals (24 atoms, 8 k-points, spin-polarised, light settings): 7.0 min on 4 vCPUs (Intel Xeon).", "r²SCAN single point with independent-particle optics, with its SCF unconverged (24 atoms, 108 k-points, 128 empty bands, spin-polarised): 8.6 min on 16 vCPUs (Intel Xeon).", "r²SCAN single point with independent-particle optics (24 atoms, 108 k-points, 128 empty bands, k·p interpolation between the k-points, spin-polarised): 24 min on 32 vCPUs (Intel Xeon).", "r²SCAN single point with independent-particle optics (24 atoms, 108 k-points, 1 k-point for the optics, 77 empty bands, spin-polarised): 13 min on 16 vCPUs (Intel Xeon).", "Together these used 51 vCPU-hours."]}}